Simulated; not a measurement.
{"formula": "Al2GeS", "space_group": "I-42d", "property": "surface energy and band edges", "of": {"face": "(0 0 1)", "termination": "half a plane of Al, with GeS at 1.41 Å beneath it as cut"}, "method": {"name": "r²SCAN on a slab, with HSE06 for the band edges that are marked so", "program": "dft", "known_error": "In our tests on ten faces, ionisation energies were on average 0.4 eV off in HSE06 and 0.8 in r²SCAN, and up to 1.1 and 1.7 too low (MgO), and seven faces' affinities 0.3 and 0.4 eV off on average, and up to 0.9 and 1.2; the surface energy is untested."}, "notes": ["The band edges are the crystal's own, and leave out the face's states in the gap.", "The cut leaves half of one plane on each side, and a face that ends in a whole plane can have very different values.", "The cut breaks 6.5 Al–Ge (2.42 Å) and 6.5 Al–S (2.43 Å) bonds per nm², for the two new faces together.", "The slab is bare and stoichiometric. A learned potential (PET-OMat) chose its cut and starting positions, from which r²SCAN relaxed it, with its middle held. A reconstruction may have been missed.", "The remaining notes are on the crystal's structure and ground state.", "The gap in r²SCAN is typically 20 to 30% too narrow, by our tests."], "caution": "Some of these results are doubtful; see the notes after them.", "structure": {"cell": {"a": 5.563, "c": 11.317}, "sites": [["Al", "8d", 0.2485, 0.25, 0.125], ["Ge", "4a", 0, 0, 0], ["S", "4b", 0, 0, 0.5]], "relaxed_in": "r²SCAN", "starting_structure": "a calculated one from the Alexandria database", "slab": {"atoms": 32, "thickness_A": 22.6, "surface_cell": {"a": 5.56, "b": 5.56, "gamma": 90.0}}}, "values": {"surface_energy_J_per_m2": 0.98, "ionisation_energy_eV": 5.85, "electron_affinity_eV": 4.36, "ionisation_energy_hse06_eV": 6.02, "electron_affinity_hse06_eV": 4.25, "gap_at_face_eV": 0.91, "filled_surface_states_above_valence_top_eV": 0.27, "empty_surface_states_below_conduction_bottom_eV": 0.31, "tensile_surface_stress_averaged_over_directions_N_per_m": -0.3, "outer_atoms_move_out_from_slab_middle_A": {"Al": -1.74}}, "ground_state": {"method": "r²SCAN", "program": "dft", "energy_above_hull_meV_per_atom": 41, "magnetic_order": "none"}, "notes_on_the_results": {"notes": ["Relaxing forms new Al–Al bonds of 2.70 Å.", "It moves Al atoms by up to 1.8 Å, so the values are of a face that has rearranged, and may no longer end as it was cut."]}, "run_times": {"this_property": ["The learned potential PET-OMat, first guess at the structure, which DFT may not use (8 atoms): 11 s on 4 vCPUs (Intel Xeon).", "The learned potential PET-OMat, screening and relaxations of candidate slabs, 3 runs (at most 128 atoms): from 50 s (1 face) to 4.6 min (13 faces) on 16 vCPUs, summing to 6.3 min.", "r²SCAN relaxation in a fixed cell (24 atoms, 9 k-points, cell with vacuum, 7 steps): 27 s on 4 vCPUs (AMD EPYC 9R45).", "r²SCAN relaxation in a fixed cell, 5 runs (cell with vacuum): from 13 s (24 atoms, 9 k-points, 7 steps) to 53 s (80 atoms, 8 k-points, 6 steps) on 16 vCPUs (AMD EPYC), summing to 2.3 min.", "r²SCAN single point, 9 runs: from 8 s (8 atoms, 63 k-points) to 69 s (8 atoms, 1,040 k-points) on 4 vCPUs, summing to 3.5 min.", "r²SCAN single point, 11 runs: from 13 s (40 atoms, 9 k-points, cell with vacuum) to 3.4 min (80 atoms, 50 k-points, cell with vacuum) on 16 vCPUs (AMD EPYC), summing to 9.1 min.", "r²SCAN single point with band energies, 3 runs (cell with vacuum): from 33 s (40 atoms, 9 k-points, bands at 20 k-points) to 1.9 min (80 atoms, 18 k-points, bands at 18 k-points) on 16 vCPUs (AMD EPYC), summing to 3.2 min.", "r²SCAN single point with band energies, 2 runs (8 atoms, bands at 1 k-point): 6 s (75 k-points) and 7 s (5×5×5 k-mesh) on 4 vCPUs (AMD EPYC).", "HSE06 single point with band energies (8 atoms, 5×5×5 k-mesh, bands at 5 k-points): 16 s on 16 vCPUs (AMD EPYC).", "HSE06 single point, 3 runs (cell with vacuum): from 16 s (24 atoms, 4 k-points) to 89 s (48 atoms, 6 k-points) on 16 vCPUs, summing to 2.4 min.", "Together these used 6.6 vCPU-hours.", "These runs were for 5 cuts of its faces together."]}}